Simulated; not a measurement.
{"formula": "TiCoCu", "space_group": "Cmcm", "property": "magnetic moments under pressure", "method": {"name": "r²SCAN, from cells of slightly less and more volume with the shape and atoms relaxed, at 0 K", "program": "dft", "known_error": "In our tests of r²SCAN on three strongly magnetic metals, the net moment's fall with pressure was within 12% of the measured one in two of them, but three times too small in YFe₂, and in 29 crystals whose d ln m/d ln V was 1 or more, another meta-GGA found no magnetic order in half, and typically differed by a factor of two in the rest."}, "notes": ["The remaining notes are on the crystal's structure and ground state.", "r²SCAN puts the magnetic metals Cr, Fe and Co too low in energy beside many of their compounds, so one that has been made can seem unstable, most of all where that element is among its competing phases.", "r²SCAN can give a metal moments that are too large, or that the real one lacks, and can choose the wrong order."], "caution": "The crystal's structure or ground state is in some doubt; see the notes after the results.", "values": {"log_moment_slope_with_log_volume": 3.6, "hydrostatic_bulk_modulus_GPa": 158}, "structure": {"cell": {"a": 3.012, "b": 12.499, "c": 4.002}, "sites": [["Ti", "4c", 0, 0.0887, 0.25], ["Co", "4c", 0, 0.426, 0.25], ["Cu", "4c", 0, 0.7605, 0.25]], "relaxed_in": "r²SCAN", "starting_structure": "a calculated one from the Alexandria database"}, "ground_state": {"method": "r²SCAN", "program": "dft", "energy_above_hull_meV_per_atom": 64, "magnetic_order": "antiferromagnetic"}, "notes_on_the_results": {"notes": ["With 2% less and more volume (steps of 0.02 in ln V), and the shape and atoms relaxed, in the same magnetic order, the pressure changes by +3.31 and −2.99 GPa, which is a bulk modulus of 158 GPa. Each 1% of volume changes a by 0.27%, b by 0.30% and c by 0.42%.", "The integral of the spin density's size, which is 0.52 μB per atom, changes by −7.25% when squeezed and by +7.15% when stretched, so d ln m/d ln V is 3.60.", "The remaining notes are on the crystal's structure and ground state.", "Learned potentials relaxed some other structures of this formula and put them higher, and DFT didn't calculate them, so one may still be lower."]}, "run_times": {"this_property": ["r²SCAN relaxation in a fixed cell, 6 runs (12 atoms, 576 k-points, spin-polarised): from 16 s (1 step) to 72 s (4 steps) on 16 vCPUs, summing to 4.5 min."]}}